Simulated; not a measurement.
{"formula": "BaTm2CoO5", "space_group": "Pnma", "property": "Bader charges", "method": {"name": "r²SCAN+U (U = 2.3 eV on Co), with Bader's analysis of the density", "program": "our DFT code", "known_error": "In our tests on ten compounds of lanthanides with 4f in the core, our DFT code's charge on the lanthanide was 0.03 to 0.08 e higher than VASP's, and no other element's differed by more."}, "notes": ["A Bader charge is not an oxidation state: in a salt it's usually smaller, and in an alloy it also counts how the atoms share the space.", "Our own script averages the atoms' charges, and gives any maximum of the density on a bond between two like atoms of a non-metal or metalloid to those atoms.", "The remaining notes are on the crystal's structure and ground state.", "Tm is calculated as trivalent, with its 4f electrons held in the core, so their moment and levels are left out. Its PAW file is pslibrary's, regenerated with an added f projector that was set by agreement with VASP.", "Tm's empty 4f level may really lie below the conduction band, and narrow the gap.", "In our tests on oxides, the gap in r²SCAN with a U missed measured ones by 0.5 eV on average, and was about as often too wide as too narrow.", "r²SCAN+U can choose the wrong magnetic order, or give one to a crystal that really has none."], "caution": "The crystal's structure or ground state is in some doubt; see the notes after the results.", "values": {"mean_charges_e": {"Ba": 1.53, "Tm": 2.16, "Co": 1.26, "O": -1.42}, "mean_basin_volumes_Å3": {"Ba": 22.2, "Tm": 11.9, "Co": 9.5, "O": 12.8}}, "structure": {"cell": {"a": 12.129, "b": 5.65, "c": 6.971}, "sites": [["Ba", "4c", 0.0997, 0.25, 0.0794], ["Tm", "4c", 0.2084, 0.25, 0.6215], ["Tm", "4c", 0.4257, 0.25, 0.9021], ["Co", "4c", 0.3467, 0.25, 0.307], ["O", "4c", 0.3968, 0.25, 0.5797], ["O", "8d", 0.0655, 0.5013, 0.6651], ["O", "8d", 0.2246, 0.5003, 0.3639]], "relaxed_in": "r²SCAN+U (U = 2.3 eV on Co)", "starting_structure": "a calculated one from the Materials Project"}, "ground_state": {"method": "r²SCAN+U", "program": "our DFT code", "energy_above_hull_meV_per_atom": 0, "magnetic_order_without_4f_moments": "antiferromagnetic"}, "notes_on_the_results": {"notes": ["The remaining notes are on the crystal's structure and ground state.", "Learned potentials relaxed some other structures of this formula and put them higher, and DFT didn't calculate them, so one may still be lower."]}, "run_times": {"this_property": ["Our DFT code, r²SCAN+U single point with Bader charges (72 atoms, 48 k-points, spin-polarised): 4.2 min on 16 vCPUs (AMD EPYC)."]}}